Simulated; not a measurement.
{"formula": "Sr2LaInN", "space_group": "P4/mmm", "property": "Bader charges", "method": {"name": "r²SCAN+rVV10, with Bader's analysis of the density", "program": "our DFT code", "known_error": "In our tests on over 100 crystals, our DFT code's and VASP's mean charges of an element differed by 0.01 e in the median, and by about 0.3 e at most, in perchlorates, where our DFT code's match a calculation with all the electrons."}, "notes": ["A Bader charge is not an oxidation state: in a salt it's usually smaller, and in an alloy it also counts how the atoms share the space.", "Our own script averages the atoms' charges, and gives any maximum of the density on a bond between two like atoms of a non-metal or metalloid to those atoms.", "Electrons between the atoms, as in an electride, count as an atom's unless the density has a maximum there."], "caution": "The crystal's structure or ground state is in some doubt; see the notes after the results.", "structure": {"cell": {"a": 5.362, "c": 4.918}, "sites": [["Sr", "2e", 0, 0.5, 0.5], ["La", "1a", 0, 0, 0], ["In", "1c", 0.5, 0.5, 0], ["N", "1b", 0, 0, 0.5]], "relaxed_in": "r²SCAN+rVV10", "starting_structure": "a calculated one from the Alexandria database"}, "values": {"mean_charges_e": {"Sr": 1.29, "La": 1.41, "In": -2.08, "N": -1.92}, "mean_basin_volumes_Å3": {"Sr": 20.9, "La": 26.3, "In": 54.4, "N": 18.9}}, "ground_state": {"method": "r²SCAN+rVV10", "program": "our DFT code", "energy_above_hull_meV_per_atom": 59, "magnetic_order": "antiferromagnetic"}, "notes_on_the_results": {"notes": ["The remaining notes are on the crystal's structure and ground state.", "Only some starts reach its moments, and DFT often gives such a metal moments that the real one lacks, so this one's may not be real."]}, "run_times": {"this_property": ["Our DFT code, r²SCAN+rVV10 single point with Bader charges (10 atoms, 300 k-points, spin-polarised): 51 s on 16 vCPUs (AMD EPYC)."]}}